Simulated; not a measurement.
{"step": "Ti(HI)NI3* → TiNI3* + HI*", "face": "TiN(100)", "about": "Part of a network of reactions for the thermal atomic layer deposition of TiN on itself. The slab was cut from the crystal at rev-vdW-DF2's lattice (a = 4.230 Å), and is 6.4 Å thick, with its lowest 50% of atoms held and N and Ti outermost. In rev-vdW-DF2 it had the lowest surface energy of 6 endings with the film's own formula, of 6 low-index faces that aren't polar, each in its smallest cell. In rev-vdW-DF2's tests of this slab with Cl, CO and an adatom, a finer k-mesh than the energies' moved an energy of adsorption by up to 0.03 eV (1.4%), a wider cell (where the site was the same) by 0.010 eV (0.5%), and more held layers by 0.12 eV (6.2%), where the percentages are of those energies' mean size. Its low work function can bring the program's warning of density in the vacuum, but 7.5 Å more vacuum moved the energies of NH₃, NH₂ and Br by under 0.001 eV (0.1% of their binding). Vibrations are taken on a rigid slab, so by the reduced mass the stretch of a bond to one of its N, other than H's, can be a quarter or more too low.", "method": "Plane-wave PAW DFT in our DFT code. rev-vdW-DF2 made the structures and vibrations, from starts that learned potentials proposed, and r²SCAN+rVV10, optB88-vdW and RPBE are single points on those structures. optB88-vdW is close kin to rev-vdW-DF2, so their agreement shows little, and RPBE has no dispersion, so it binds large fragments too weakly. A star marks what is adsorbed. Each fragment is alone in its cell on a clean face, where a film that grows is crowded and rough. Energies are electronic, with no zero-point energy unless they say so. The slab is Ti48N48, with its lowest 48 atoms held, in a cell of 1.07 nm² by 27.5 Å, with a dipole correction. Its k-mesh is 2×2 shifted for structures and 3×3 for energies, which are extrapolated from a Gaussian smearing of 0.2 eV. Each energy had a search for lower electronic states. rev-vdW-DF2's also tested for a magnet, and the other methods have spin only where it found one. Wavenumbers are with the slab held still, so by the reduced mass the stretch of a bond to one of its atoms is too low, by up to about half where that atom is much the lighter. Reactants and products are each at their lowest found, and apart, from runs that aren't among those timed here. Atoms count as bonded within 1.22 times the sum of their covalent radii plus 0.1 Å, and hollows of different stacking aren't told apart.", "search": "The learned potential PET-MAD began 36 scans and 80 guesses with the bonds half made, and refined the lowest, which it also tried at 24 other places. Another learned potential climbed from 32 copies of the lowest tops. DFT tried 1 of the lowest paths, and a lower one may exist. Moves between sites and conformers are taken to be faster than the step. One calculator jumped between all these structures, which is the likely cause of any warning on its trajectory's energy.", "known_errors": ["Against 15 barriers of small molecules on Ru, Rh, Ir and NiAl, derived from measurements (three are those of functionals that match molecular beams, one of them RPBE), the mean absolute error was 0.41 eV (46% of the mean size) in rev-vdW-DF2, 0.50 (55%) in r²SCAN+rVV10, 0.35 (39%) in optB88-vdW and 0.16 (18%) in RPBE. On average rev-vdW-DF2 put the 7 from the gas 0.56 eV (77%) too low, the 5 splittings on the surface 0.29 eV (31%) too low and the 3 recombinations 0.28 eV (22%) too high. In rev-vdW-DF2, 29 differences between them of over 0.2 eV (0.87 on average) were 58% off, and 86% had the right sign. So rev-vdW-DF2 missed our pass mark (0.2 eV and 25%, with differences under 50% off and 85% right in sign). RPBE met it. Trends between faces are barely tested. No measured case had a halogen, a precursor or a large ligand, or was on Mo or a silicide.", "In all 26 whole reactions that were checked against tabulated enthalpies (of metal halides, carbonyls and RuO₄), all four methods put the way from the gaseous precursor to the film too far uphill, by a mean 1.6 to 1.9 eV a molecule (47% to 57% of the mean size). Their spread doesn't show this error, and how it's shared among the steps is unknown.", "A random 162 steps were searched again on PET-MAD alone, about three times as hard and from another seed. In rev-vdW-DF2 its top was over 0.1 eV lower (about 14% of a typical barrier) in 24, and that much higher in 11. Only 10 of the lower ones were converged saddles that lead to the products, and those were at most 0.5 eV lower.", "As a test of the program alone, VASP made r²SCAN+rVV10 single points on the same structures for 1099 steps of smaller fragments without spin. Its barriers differed from our DFT code's by a mean 0.004 eV (0.6% of their mean size), and by at most 0.03."], "outcome": "In DFT a rough band between a minimum of the reactants and one of the products showed no saddle above both, so the top is the highest minimum on it.", "top_above_the_reactants_eV": {"rev-vdW-DF2": 0.11, "r²SCAN+rVV10": 0.15, "optB88-vdW": 0.13, "RPBE": -0.09, "range": "0.24 eV, 200% of their mean size (0.04 eV without RPBE)"}, "reaction_energy_eV": {"rev-vdW-DF2": -0.12, "r²SCAN+rVV10": -0.13, "optB88-vdW": -0.13, "RPBE": -0.03, "range": "0.10 eV, 98% of their mean size (0.01 eV without RPBE)", "signs": "too near zero to tell"}, "rates": {"about": "By transition-state theory, at kT/h over the highest in free energy of the top and the two sides, with no tunnelling, diffusion or count of equivalent paths. Where two fragments meet, a constant is per site, and is to be multiplied by both coverages. The adsorbate's atoms vibrate harmonically on a rigid slab, with imaginary modes and those under 50 cm⁻¹ raised to that, which understates the entropy of what is loosely bound.", "°C": [200, 300, 400], "forward": {"rev-vdW-DF2_zero_point_change_to_the_top_eV": -0.01, "rev-vdW-DF2_prefactor_over_the_top_at_300_°C_per_s": "1.4e+13", "log10_rate_constant_per_s": {"rev-vdW-DF2": [11.9, 12.2, 12.4], "r²SCAN+rVV10": [11.5, 11.8, 12.1], "optB88-vdW": [11.7, 12.0, 12.3], "RPBE": [13.0, 13.1, 13.1], "range": [1.5, 1.3, 1.0], "range_without_RPBE": [0.4, 0.4, 0.3]}}, "backward": {"rev-vdW-DF2_zero_point_change_to_the_top_eV": -0.01, "rev-vdW-DF2_prefactor_over_the_top_at_300_°C_per_s": "2.0e+13", "log10_rate_constant_per_s": {"rev-vdW-DF2": [10.8, 11.3, 11.7], "r²SCAN+rVV10": [10.3, 10.9, 11.3], "optB88-vdW": [10.5, 11.1, 11.5], "RPBE": [12.8, 13.0, 13.1], "range": [2.5, 2.1, 1.8], "range_without_RPBE": [0.5, 0.4, 0.4]}}}, "in_rev-vdW-DF2": {"apart": {"Ti(HI)NI3*": "Ti to 1 N and 4 Ti; I to 1 Ti (×3); N to 1 Ti", "TiNI3*": "Ti to 1 N and 4 Ti; I to 1 Ti (×3); N to 1 Ti", "HI*": "I to 1 Ti"}, "along_the_path": {"before": {"eV_against_the_top_on_the_structures_mesh": -0.07, "parting_Ti1–I2_Å": 3.53, "bonded": "Ti to 1 N and 4 Ti; I to 1 Ti (×3); N to 1 Ti"}, "top": {"eV_against_the_top_on_the_structures_mesh": 0.0, "parting_Ti1–I2_Å": 5.02, "bonded": "Ti to 1 N and 4 Ti; I to 1 Ti (×3); N to 1 Ti"}, "after": {"eV_against_the_top_on_the_structures_mesh": 0.0, "parting_Ti1–I2_Å": 5.02, "bonded": "Ti to 1 N and 4 Ti; I to 1 Ti (×3); N to 1 Ti"}}, "at_the_top": {"bonds_to_the_slab_Å": {"Ti1–N(s)": [2.02], "Ti1–Ti(s)": [2.77, 3.11, 3.11, 3.25], "I4–Ti(s)": [2.9], "I5–Ti(s)": [2.91], "I6–Ti(s)": [2.91], "N7–Ti(s)": [1.84]}, "own_bonds_Å": {"I2–H3": 1.64, "Ti1–I4": 2.77, "Ti1–I5": 3.02, "Ti1–I6": 2.77, "Ti1–N7": 1.75}, "bader_charge_e": -1.14, "bader_charges_e": {"Ti1": 1.65, "I2": 0.01, "H3": -0.05, "I4": -0.52, "I5": -0.58, "I6": -0.52, "N7": -1.13}, "work_function_eV": {"clean": 3.17, "with_it": 5.05}, "d_band_centre_of_the_bonded_atoms_when_clean_eV": 0.79, "largest_move_of_a_slab_atom_Å": 0.37, "wavenumbers_cm-1": "5i 13 27 33 45 55 73 73 85 91 97 114 171 198 211 238 274 301 613 786 2097", "structure_Å": "Ti1 0.00 0.00 2.15; I2 1.72 -0.94 6.77; H3 2.21 -0.42 5.30; I4 0.65 -2.61 2.82; I5 2.88 0.59 2.82; I6 -0.42 2.65 2.83; N7 -1.71 -0.35 2.04; Ti(s) -0.22 2.20 -0.04; Ti(s) -1.95 -0.39 0.21; Ti(s) 0.65 -2.12 -0.04; Ti(s) 2.37 0.47 -0.04; N(s) 0.21 0.04 0.14"}}, "notes": ["In RPBE the top lies below the reactants or the products, so the barrier is only the rise to the higher of those."], "run_times": ["a search for a fragment's poses with the learned potential PET-MAD (103 atoms): 673 s on 16 vCPUs (AMD EPYC).", "a search for a step's saddles with the learned potential PET-MAD (103 atoms): 3,295 s on 16 vCPUs (Intel Xeon).", "rev-vdW-DF2 search for a saddle and its ends in our DFT code, with the learned potential PET-MAD choosing the steps (103 atoms): 1,004 s on 16 vCPUs (Intel Xeon).", "rev-vdW-DF2 relaxation of a slab in our DFT code (96 atoms): 72 s on 16 vCPUs (Intel Xeon).", "rev-vdW-DF2 single point on a slab in our DFT code, with a search for lower electronic states, 3 runs (96 to 103 atoms): 30 to 1,403 s each on 16 vCPUs (AMD EPYC, Intel Xeon).", "r²SCAN+rVV10 single point on a slab in our DFT code, with a search for lower electronic states, 2 runs (96 to 103 atoms): 222 to 570 s each on 16 vCPUs (AMD EPYC, Intel Xeon).", "optB88-vdW single point on a slab in our DFT code, with a search for lower electronic states, 2 runs (96 to 103 atoms): 52 to 65 s each on 16 vCPUs (AMD EPYC).", "RPBE single point on a slab in our DFT code, with a search for lower electronic states, 2 runs (96 to 103 atoms): 204 to 235 s each on 16 vCPUs (Intel Xeon).", "searches for saddles and their ends with a learned potential, and not DFT (103 atoms): 11 s on one shared H100.", "rev-vdW-DF2 force constants of an adsorbate by finite differences in our DFT code, 2 runs (103 atoms): 344 to 611 s each on 16 vCPUs (Intel Xeon)."]}